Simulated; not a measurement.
{"formula": "MnRu3", "space_group": "Imm2", "property": "orbital make-up of the electronic states", "method": {"name": "r²SCAN, with Löwdin's projections of the states", "program": "our DFT code", "known_error": "In our tests on 61 crystals, our DFT code and VASP agreed within 0.05 eV on a centre and 1 point on a share nine times in ten, but another choice of orbitals often changes a share by 10 to 60% of itself, and typically moves a centre by 0.1 eV, or by 0.3 for an early metal's d and 0.7 for a metal's p."}, "notes": ["Our DFT code projects the states on free atoms' orbitals, made orthogonal by Löwdin's method, and our own script averages over energy, so counts and shares are approximate.", "A shell's centre is the mean energy of the middle 80% of its filled states, over all its element's atoms, and its marks are the means around their 10% and 90% points. Its count includes its share of the bonds, so a formally empty shell has one too.", "Energies are from the Fermi level, and states are counted down to −12 eV. A shell may have gaps between its marks, so its centre is a mean and needn't be a level. Weight in a distant band can pull a mark far out, and the centre too.", "Densities of states are of both spins, and are converged to about 5%, except beside narrow peaks and in dips. Those at the Fermi level are averaged over about 0.1 eV, so beside a steep edge they take in its tail.", "The rest of the states lies in shells that aren't named, such as most elements' outer s, or in no orbital, as between the atoms. Most metals' empty p shells aren't projected on, so their neighbours' counts and shares take in part of that weight.", "The remaining notes are on the crystal's structure and ground state.", "r²SCAN can give a metal moments that are too large, or that the real one lacks, and can choose the wrong order."], "caution": "The crystal's structure or ground state is in some doubt; see the notes after the results.", "structure": {"cell": {"a": 2.707, "b": 8.554, "c": 4.631}, "sites": [["Mn", "2a", 0, 0, 0], ["Ru", "2b", 0, 0.5, -0.0028], ["Ru", "4d", 0, 0.2484, 0.6638]], "relaxed_in": "r²SCAN", "starting_structure": "a calculated one from the Alexandria database"}, "values": {"filled_shells": {"Mn 3d": {"electrons_per_atom": 5.6, "centre_eV": -2.96, "lower_mark_eV": -5.0, "upper_mark_eV": -1.0}, "Ru 4d": {"electrons_per_atom": 7.2, "centre_eV": -3.07, "lower_mark_eV": -5.4, "upper_mark_eV": -0.8}}, "states_at_the_fermi_level_per_eV_per_atom": 0.78, "mean_states_per_eV_per_atom_in_ranges_from_the_fermi_level": {"−1.5 to 0 eV": 1.07, "−0.3 to 0 eV": 0.79, "0 to 0.3 eV": 0.84, "0 to 1.5 eV": 0.93}, "shares_at_the_fermi_level_percent": {"Ru 4d": 75, "Mn 3d": 16, "the rest": 9}, "states_at_the_fermi_level_per_eV_per_atom_of_its_element": {"Mn 3d": 0.5, "Ru 4d": 0.77}}, "ground_state": {"method": "r²SCAN", "program": "our DFT code", "energy_above_hull_meV_per_atom": 36, "magnetic_order": "antiferromagnetic"}, "notes_on_the_results": {"notes": ["Within 1.5 eV of the Fermi level the density of states, per eV and atom and averaged over about 0.1 eV, is highest (1.40) at −1.25 eV. Within 1.5 eV of the Fermi level it is lowest (0.72) at −0.40 eV.", "The remaining notes are on the crystal's structure and ground state.", "In its magnetic order, a distortion shifts atoms by up to 0.02 Å, which is averaged out in the structure that is given."]}, "run_times": {"this_property": ["Our DFT code, r²SCAN single point with density of states (8 atoms, 648 k-points, 3,584-point k-mesh for the density of states, spin-polarised): 2.5 min on 16 vCPUs (Intel Xeon)."]}}